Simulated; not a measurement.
{"formula": "Li2YReN4", "space_group": "C2", "property": "effective masses", "method": {"name": "r²SCAN without spin–orbit coupling or phonons, as the bare bands' conductivity masses, averaged over each edge's carriers at 300 K", "program": "The DFT code and BoltzTraP2 26.3.1", "known_error": "We have no test on bands as narrow as its holes', whose masses depend strongly on the functional, and whose real carriers often hop as small polarons, while in our tests the electrons' masses of 12 semiconductors were 8% off HSE06's."}, "notes": ["A carrier's mass is the harmonic mean over directions.", "The distance to the next band is the least at one k-point, among the states within 0.1 eV of the edge.", "Spin–orbit coupling on its heavy atoms can change the masses markedly.", "Coordinates of k are in the reciprocal axes of the conventional cell.", "The remaining notes are on the crystal's structure and ground state.", "The gap in r²SCAN is typically 20 to 30% too narrow, by our tests."], "structure": {"cell": {"a": 10.975, "b": 6.926, "c": 7.801, "beta": 130.34}, "sites": [["Li", "4c", 0.0555, 0, 0.3168], ["Li", "4c", 0.2482, 0.759, 0.8201], ["Y", "4c", 0.0501, 0.5025, 0.3131], ["Re", "4c", 0.2429, 0.25, 0.8318], ["N", "4c", 0.0828, 0.2274, 0.8384], ["N", "4c", 0.0831, 0.7705, 0.875], ["N", "4c", 0.1991, 0.4798, 0.6871], ["N", "4c", 0.2466, 0.0384, 0.6937]], "relaxed_in": "r²SCAN", "starting_structure": "a calculated one from the Alexandria database"}, "values": {"electron_mass_mₑ": 1.5, "electron_masses_by_direction_mₑ": {"at 22° from the normal to the ab plane": 1.2, "along b": 1.4, "at 2° from [10−1]": 2.4}, "electron_density_of_states_mass_mₑ": 2.3, "effective_density_of_conduction_states_at_300_K_per_cm3": 8.6e+19, "conduction_bottom_at": "near k = (0.54, 0, −0.63)", "distance_to_the_next_conduction_band_eV": 0.23, "hole_mass_mₑ": 3.1, "hole_masses_by_direction_mₑ": {"at 17° from c": 2.2, "along b": 2.8, "at 17° from the normal to the bc plane": 6.4}, "hole_density_of_states_mass_mₑ": 3.9, "effective_density_of_valence_states_at_300_K_per_cm3": 1.9e+20, "valence_top_at": "Γ", "distance_to_the_next_valence_band_eV": 0.05}, "ground_state": {"method": "r²SCAN", "program": "dft", "energy_above_hull_meV_per_atom": 80, "magnetic_order": "none"}, "run_times": {"this_property": ["r²SCAN single point with band energies, 5 runs (16 atoms, 45 k-points): from 10 s (bands at 70 k-points) to 48 s (bands at 320 k-points) on 16 vCPUs (Intel Xeon), summing to 2.6 min.", "r²SCAN single point with band energies (16 atoms, 45 k-points, bands at 2 k-points): 15 s on 4 vCPUs (Intel Xeon).", "BoltzTraP2, band interpolation and Boltzmann transport (16 atoms, 6 bands, 538 irreducible k-points): 7 s on 4 vCPUs (Intel Xeon).", "Together these used 43 vCPU-minutes."]}}